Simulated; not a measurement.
{"formula": "BaAlF6", "space_group": "R-3m", "property": "phonon spectrum", "method": {"name": "harmonic phonons by finite displacements in r²SCAN", "program": "The DFT code for the forces and phonopy 4.13 for the interpolation, with our own scripts for the force constants and sums", "known_error": "In our tests on crystals that r²SCAN makes magnetic metals, the highest optical frequency at Γ, without any longitudinal shift, was typically 4% from the measured one and at worst 19% (12 crystals), but it gave a stable ferromagnet (hcp Co) a large imaginary mode in two programs."}, "notes": ["The force constants are from frozen waves at 4 distinct wavevectors, on a superlattice that is at least 9 Å across. The softest waves were calculated again with more k-points.", "The electrons are smeared by 0.15 eV, which weakens any anomaly that comes from the Fermi surface.", "On a superlattice under 10 Å across the displacements may be off by 5% or more, since it has few of the long waves on which they rest.", "The sums over the modes are given whether or not the crystal survives to each temperature, and leave out anharmonicity, thermal expansion, the electrons' part and the spins' part.", "The k-points can move a metal's low modes far: in our tests a denser mesh raised one by half in one metal, and made a large imaginary one real in another.", "The spectrum is that of this magnetic state, and weak moments that the real metal lacks could hide an instability.", "An instability that the Fermi surface causes between the calculated wavevectors could be missed, as could a weak one to a uniform strain.", "The Debye temperature is that of a Debye spectrum with the same mean frequency, and can lie far from the usual one, which rests on the sound waves.", "The dispersion's lines are in the reciprocal axes of the conventional cell, and run from Γ up to the wave that doubles the primitive cell. A point with * is interpolated, which is least sure for the lowest branches, and can make a real mode imaginary. On a superlattice under 10 Å across, a low mode with * can be off by half or more, as one was in our test of HfVGe.", "Wavevectors q are in the reciprocal axes of the conventional cell. After ≡ comes the shortest equivalent one.", "The remaining notes are on the crystal's structure and ground state.", "r²SCAN can give a metal moments that are too large, or that the real one lacks, and can choose the wrong order."], "caution": "Some of these results are doubtful; see the notes after them.", "structure": {"cell": {"a": 7.244, "c": 7.151}, "sites": [["Ba", "3a", 0, 0, 0], ["Al", "3b", 0, 0, 0.5], ["F", "18h", 0.1144, 0.8856, 0.6513]], "relaxed_in": "r²SCAN", "starting_structure": "a calculated one from the Alexandria database"}, "values": {"has_imaginary_modes": false, "highest_frequency_cm-1": 588, "optical_frequencies_at_gamma_cm-1": [49, 114, 114, 121, 121, 122, 199, 199, 211, 264, 264, 287, 289, 289, 289, 390, 390, 528, 528, 538, 588], "frequencies_at_zone_boundary_cm-1": {"q = (1/2, 0, 1/2)": [37, 71, 85, 91, 96, 98, 111, 130, 143, 164, 198, 208, 267, 267, 273, 286, 298, 308, 361, 393, 521, 529, 551, 584], "q = (0, 1/2, 1)": [57, 60, 68, 93, 107, 111, 127, 129, 134, 159, 185, 196, 250, 265, 278, 291, 306, 313, 381, 385, 521, 534, 551, 579], "q = (0, 0, 3/2) ≡ (0, 1, 1/2)": [75, 75, 93, 111, 113, 113, 116, 116, 129, 158, 186, 186, 253, 253, 272, 272, 294, 339, 382, 382, 523, 548, 548, 570]}, "dispersion_cm-1": {"(ζ, 0, 0)": {"ζ = 0": [0, 0, 0, 50, 114, 114, 121, 121, 122, 199, 199, 211, 264, 264, 287, 289, 289, 289, 390, 390, 528, 528, 538, 588], "ζ = 3/8*": [34, 42, 60, 77, 99, 104, 118, 129, 130, 189, 202, 203, 254, 256, 284, 290, 298, 306, 382, 386, 528, 534, 539, 584], "ζ = 3/4*": [59, 61, 77, 91, 104, 108, 119, 127, 138, 168, 195, 199, 254, 257, 279, 288, 293, 323, 374, 384, 519, 540, 550, 580], "ζ = 9/8*": [61, 64, 71, 96, 107, 113, 122, 122, 140, 173, 194, 196, 255, 259, 276, 283, 291, 328, 375, 379, 518, 542, 549, 580], "ζ = 3/2": [57, 60, 68, 93, 107, 111, 127, 129, 134, 159, 185, 196, 250, 265, 278, 291, 306, 313, 381, 385, 521, 534, 551, 579]}, "(ζ, ζ, 0)": {"ζ = 0": [0, 0, 0, 50, 114, 114, 121, 121, 122, 199, 199, 211, 264, 264, 287, 289, 289, 289, 390, 390, 528, 528, 538, 588], "ζ = 1/6*": [24, 38, 54, 63, 102, 104, 122, 126, 128, 197, 200, 204, 253, 262, 283, 289, 297, 302, 385, 386, 530, 533, 536, 585], "ζ = 1/4*": [36, 51, 64, 79, 97, 106, 122, 127, 131, 183, 198, 204, 247, 264, 279, 292, 301, 308, 382, 384, 526, 535, 542, 583], "ζ = 1/3*": [49, 59, 75, 77, 98, 118, 120, 127, 133, 171, 193, 200, 246, 269, 274, 295, 302, 312, 381, 384, 523, 535, 547, 581], "ζ = 1/2": [57, 60, 68, 93, 107, 111, 127, 129, 134, 159, 185, 196, 250, 265, 278, 291, 306, 313, 381, 385, 521, 534, 551, 579]}, "(0, 0, ζ)": {"ζ = 0": [0, 0, 0, 50, 114, 114, 121, 121, 122, 199, 199, 211, 264, 264, 287, 289, 289, 289, 390, 390, 528, 528, 538, 588], "ζ = 3/8*": [34, 34, 53, 76, 110, 110, 120, 128, 128, 197, 197, 203, 260, 260, 283, 291, 291, 298, 381, 381, 531, 534, 534, 587], "ζ = 3/4*": [54, 54, 74, 78, 115, 115, 122, 122, 139, 187, 197, 197, 258, 258, 286, 286, 287, 316, 374, 374, 520, 543, 543, 585], "ζ = 9/8*": [68, 68, 70, 107, 110, 110, 121, 121, 135, 171, 192, 192, 256, 256, 275, 275, 290, 335, 378, 378, 519, 547, 547, 577], "ζ = 3/2": [75, 75, 93, 111, 113, 113, 116, 116, 129, 158, 186, 186, 253, 253, 272, 272, 294, 339, 382, 382, 523, 548, 548, 570]}}, "density_of_states": {"bin_width_cm-1": 40, "percent_of_modes": [1, 12, 14, 10, 10, 2, 11, 13, 1, 8, 0, 0, 1, 12, 4]}, "mean_frequency_cm-1": 253, "mean_frequency_by_element_cm-1": {"Ba": 84, "Al": 356, "F": 264}, "debye_temperature_of_the_mean_frequency_K": 485, "widest_gap_cm-1": 125, "branch_groups": [{"branches": 9, "range_cm-1": [0, 143], "kinetic_energy_percent": {"F": 60, "Ba": 33}}, {"branches": 3, "range_cm-1": [158, 211], "kinetic_energy_percent": {"F": 98}}, {"branches": 6, "range_cm-1": [246, 339], "kinetic_energy_percent": {"F": 81, "Al": 19}}, {"branches": 2, "range_cm-1": [361, 393], "kinetic_energy_percent": {"F": 100}}, {"branches": 3, "range_cm-1": [518, 552], "kinetic_energy_percent": {"F": 73, "Al": 27}}, {"branches": 1, "range_cm-1": [570, 588], "kinetic_energy_percent": {"F": 57, "Al": 43}}], "zero_point_energy_meV_per_atom": 47.0, "vibrational_free_energy_meV_per_atom": {"50 K": 46, "100 K": 43, "200 K": 28, "298 K": 4, "600 K": -111, "1000 K": -320}, "vibrational_entropy_J_per_K_mol_atoms": {"50 K": 3.1, "100 K": 9.2, "200 K": 19.8, "298 K": 27.8, "600 K": 43.8, "1000 K": 56.2}, "isochoric_heat_capacity_J_per_K_mol_atoms": {"50 K": 5.8, "100 K": 11.9, "200 K": 18.6, "298 K": 21.4, "600 K": 23.9, "1000 K": 24.6}, "isochoric_specific_heat_at_298_K_J_per_g_K": 0.616, "mean_on_site_force_constant_N_per_m": {"Ba": 65, "Al": 253, "F": 103}, "rms_displacement_along_one_axis_at_298_K_Å": {"Ba": 0.112, "Al": 0.102, "F": 0.144}, "rms_displacement_along_one_axis_at_0_K_Å": {"Ba": 0.041, "Al": 0.052, "F": 0.071}, "rms_displacement_by_axis_at_298_K_Å": {"Ba": {"c": 0.102, "perpendicular to c": 0.116}, "Al": {"c": 0.091, "perpendicular to c": 0.107}, "F": {"c": 0.13, "perpendicular to c": 0.15}}}, "ground_state": {"method": "r²SCAN", "program": "dft", "energy_above_hull_meV_per_atom": 81, "magnetic_order": "ferromagnetic", "kind_of_order_is_decided_in_this_method": false}, "notes_on_the_results": {"notes": ["The zone's boundary is listed only where a wave doubles the cell. The softest mode there has 53% of its kinetic energy on Ba and 47% on F, and moves the atoms mostly perpendicular to c. F moves furthest.", "It's calculated as a metal, without LO–TO splitting, so if the real crystal has a gap, the top of each band of modes may be too low.", "The forces are those of its calculated ferromagnetic order at 0 K.", "The remaining notes are on the crystal's structure and ground state.", "The magnetic order is undecided, since the lowest states are too close to rank with confidence.", "The crystal's carriers and moments are those of holes in its anions' p bands. A functional without exact exchange spreads such holes too far, and so can a hybrid on the same symmetric structure. A real crystal would probably trap them, on single anions or in bonds between two, and not be a magnetic metal."]}, "run_times": {"this_property": ["r²SCAN single point, 36 runs (spin-polarised): from 14 s (8 atoms, 10×10×10 k-mesh) to 2.8 min (16 atoms, 980 k-points) on 16 vCPUs, summing to 42 min.", "phonopy, phonon spectrum and thermal properties from given force constants (8 atoms): 2 s on 4 vCPUs (AMD EPYC).", "phonopy, phonon density of states from given force constants (8 atoms): 2 s on 4 vCPUs (AMD EPYC).", "phonopy, phonon dispersion from given force constants (8 atoms): 2 s on 4 vCPUs (AMD EPYC).", "Together these used 11 vCPU-hours."]}}